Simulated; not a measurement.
{"material": "Cu(111) on PtSi(111) (MnP structure)", "family": "metal films on silicides and a germanide", "design": {"metal": "Cu(111)", "substrate": "PtSi(111)"}, "interface": "Cu(111) on PtSi(111) (MnP structure)", "metal_structure": "fcc", "model": "A clean film on a clean face, at 0 K. It is strained to a common cell with at least six of its atoms to a layer, and never to a smaller one or a multiple of that, even where the two lattices match, so it usually meets the face at many different sites. The work of adhesion is the work to part them, or twice the metal's surface energy if that is less. The contact angle follows from it by the Young–Dupré equation.", "method": "r²SCAN+rVV10 with PAW at 450 eV, in the DFT code. The learned potential PET-MAD searched for the face's reconstruction and the film's placing, and DFT relaxed the lowest that it found, with the ceramic's lower half held and the film's outer layers rigid. There is no dipole correction. Each material's crystal and surface energy, and an insulator's band edges, were calculated once beforehand, and aren't among this design's timed runs.", "check_against_measurements": {"summary": "No measurement of wetting was found for these crystals, so the values are unchecked. On insulating oxides and halides, the same method's changes were 0.73 J/m² off, against 0.84 for predicting none.", "properties": {}}, "work_of_adhesion_J_per_m2": 2.79, "work_to_part_J_per_m2": 2.79, "work_to_part_before_sides_relax_J_per_m2": 3.03, "work_to_part_by_PET_MAD_J_per_m2": 2.23, "given_back_as_sides_relax_J_per_m2": {"film": 0.13, "ceramic": 0.12}, "contact_angle_degrees": 60, "metal_surface_energy_J_per_m2": 1.85, "ceramic_surface_energy_mean_of_both_faces_J_per_m2": 1.62, "first_layer_above_highest_ceramic_atom_angstrom": 1.84, "first_layer_to_nearest_ceramic_atom": {"Cu–Pt": {"least_angstrom": 2.43, "mean_angstrom": 2.81, "film_atoms": 16, "film_atoms_near_the_least": 9, "near_means_within_angstrom": 0.35}, "Cu–Si": {"least_angstrom": 2.27, "mean_angstrom": 2.65, "film_atoms": 16, "film_atoms_near_the_least": 9, "near_means_within_angstrom": 0.35}}, "in_the_top_angstrom_of_a_cell_of_the_bare_face": "3 Pt and 3 Si", "area_angstrom2": 88.7, "film_principal_strains": [0.0388, -0.0278], "angle_as_laid_between_film_shortest_in_plane_bond_and_face_shortest_repeat_degrees": 19.7, "k_mesh": [4, 2, 1], "crystals": ["PtSi is indexed in Pnma, with a = 5.602 Å, b = 3.598 Å, c = 5.934 Å, as DFT relaxed it. It started from the Crystallography Open Database's entry 2106969, which PET-MAD relaxed first."], "structure_relaxed_by_PET_MAD": {"cell_angstrom": [[6.658, 0.0, 0.0], [2.769, 13.324, 0.0], [0.0, 0.0, 28.511]], "elements": ["Pt", "Pt", "Si", "Si", "Pt", "Pt", "Si", "Si", "Si", "Si", "Pt", "Pt", "Si", "Si", "Pt", "Pt", "Pt", "Pt", "Si", "Si", "Pt", "Pt", "Si", "Si", "Si", "Si", "Pt", "Pt", "Si", "Si", "Pt", "Pt", "Pt", "Pt", "Si", "Si", "Pt", "Pt", "Si", "Si", "Si", "Si", "Pt", "Pt", "Si", "Si", "Pt", "Pt", "Pt", "Pt", "Si", "Si", "Pt", "Pt", "Si", "Si", "Si", "Si", "Pt", "Pt", "Si", "Si", "Pt", "Pt", "Cu", "Cu", "Cu", "Cu", "Cu", "Cu", "Cu", "Cu", "Cu", "Cu", "Cu", "Cu", "Cu", "Cu", "Cu", "Cu", "Cu", "Cu", "Cu", "Cu", "Cu", "Cu", "Cu", "Cu", "Cu", "Cu", "Cu", "Cu", "Cu", "Cu", "Cu", "Cu", "Cu", "Cu", "Cu", "Cu", "Cu", "Cu", "Cu", "Cu", "Cu", "Cu", "Cu", "Cu", "Cu", "Cu", "Cu", "Cu", "Cu", "Cu", "Cu", "Cu", "Cu", "Cu", "Cu", "Cu", "Cu", "Cu", "Cu", "Cu", "Cu", "Cu", "Cu", "Cu"], "positions_angstrom": [[6.367, 6.49, 5.5], [4.423, 13.152, 5.5], [4.056, 5.944, 5.728], [8.77, 12.606, 5.728], [4.206, 0.935, 6.179], [2.261, 7.597, 6.179], [5.86, 2.681, 6.113], [3.916, 9.343, 6.113], [1.598, 2.088, 5.836], [6.312, 8.749, 5.836], [3.238, 3.707, 6.345], [7.952, 10.369, 6.345], [1.461, 5.281, 6.524], [6.174, 11.943, 6.524], [5.624, 4.694, 7.447], [3.679, 11.356, 7.447], [6.607, 0.835, 7.76], [4.662, 7.497, 7.76], [4.127, 0.504, 8.471], [2.183, 7.166, 8.471], [2.303, 2.1, 8.751], [7.017, 8.762, 8.751], [3.786, 3.994, 8.802], [8.5, 10.656, 8.802], [6.461, 2.941, 8.902], [4.517, 9.603, 8.902], [1.311, 4.856, 9.015], [6.024, 11.518, 9.015], [6.176, 6.468, 9.291], [4.232, 13.13, 9.291], [3.64, 6.087, 10.049], [8.354, 12.748, 10.049], [4.648, 2.169, 10.412], [2.705, 8.807, 10.412], [2.191, 1.767, 11.194], [6.886, 8.416, 11.171], [7.047, 3.385, 11.38], [5.094, 10.051, 11.374], [1.876, 5.33, 11.579], [6.577, 12.019, 11.559], [4.519, 4.261, 11.658], [2.602, 10.94, 11.562], [6.033, 6.11, 11.69], [4.114, 12.783, 11.673], [6.146, 1.074, 11.984], [4.186, 7.719, 12.004], [3.651, 0.751, 12.801], [1.643, 7.392, 12.832], [2.705, 3.634, 13.089], [7.48, 10.29, 12.965], [6.905, 3.02, 13.824], [4.905, 9.684, 13.773], [5.168, 4.617, 14.185], [3.24, 11.313, 14.153], [5.0, 12.77, 14.721], [6.742, 6.336, 14.616], [2.5, 5.536, 14.614], [7.362, 12.148, 14.552], [6.086, 0.698, 14.318], [4.072, 7.364, 14.385], [4.347, 2.359, 14.847], [2.351, 9.064, 14.665], [1.972, 1.779, 14.909], [6.631, 8.672, 14.938], [6.375, 12.676, 16.764], [8.445, 14.408, 16.871], [8.155, 16.892, 16.769], [7.894, 19.355, 16.677], [10.727, 13.527, 16.864], [10.444, 16.049, 16.995], [10.228, 18.484, 16.613], [9.899, 20.883, 17.063], [6.728, 10.242, 16.922], [12.835, 15.206, 17.009], [12.494, 17.653, 16.721], [12.246, 20.162, 16.783], [11.807, 22.659, 16.941], [8.706, 11.902, 16.654], [14.2, 21.859, 16.819], [11.017, 11.03, 16.718], [5.802, 11.39, 18.886], [7.818, 13.043, 18.85], [7.564, 15.572, 18.936], [7.202, 18.062, 18.84], [10.132, 12.196, 18.853], [9.846, 14.689, 18.943], [9.532, 17.228, 18.885], [9.194, 19.646, 18.939], [8.927, 22.202, 18.927], [12.161, 13.862, 18.927], [11.882, 16.412, 18.946], [11.532, 18.886, 18.825], [11.28, 21.361, 18.971], [8.166, 10.577, 18.911], [13.584, 20.54, 18.871], [13.275, 23.047, 18.884], [5.231, 10.069, 20.955], [7.242, 11.734, 20.955], [6.929, 14.232, 20.955], [6.616, 16.731, 20.955], [9.566, 10.902, 20.955], [9.252, 13.4, 20.955], [8.939, 15.898, 20.955], [8.626, 18.396, 20.955], [8.313, 20.894, 20.955], [11.576, 12.567, 20.955], [11.263, 15.065, 20.955], [10.95, 17.563, 20.955], [10.637, 20.062, 20.955], [10.324, 22.56, 20.955], [12.961, 19.229, 20.955], [12.648, 21.727, 20.955], [6.363, 12.844, 23.011], [8.374, 14.51, 23.011], [8.06, 17.008, 23.011], [7.747, 19.506, 23.011], [10.697, 13.677, 23.011], [10.384, 16.176, 23.011], [10.071, 18.674, 23.011], [9.758, 21.172, 23.011], [6.676, 10.346, 23.011], [12.708, 15.343, 23.011], [12.395, 17.841, 23.011], [12.082, 20.339, 23.011], [11.769, 22.837, 23.011], [8.687, 12.012, 23.011], [14.092, 22.005, 23.011], [11.01, 11.179, 23.011]]}, "structure_relaxed_by_DFT": {"cell_angstrom": [[6.658, 0.0, 0.0], [2.769, 13.324, 0.0], [0.0, 0.0, 28.511]], "elements": ["Pt", "Pt", "Si", "Si", "Pt", "Pt", "Si", "Si", "Si", "Si", "Pt", "Pt", "Si", "Si", "Pt", "Pt", "Pt", "Pt", "Si", "Si", "Pt", "Pt", "Si", "Si", "Si", "Si", "Pt", "Pt", "Si", "Si", "Pt", "Pt", "Pt", "Pt", "Si", "Si", "Pt", "Pt", "Si", "Si", "Si", "Si", "Pt", "Pt", "Si", "Si", "Pt", "Pt", "Pt", "Pt", "Si", "Si", "Pt", "Pt", "Si", "Si", "Si", "Si", "Pt", "Pt", "Si", "Si", "Pt", "Pt", "Cu", "Cu", "Cu", "Cu", "Cu", "Cu", "Cu", "Cu", "Cu", "Cu", "Cu", "Cu", "Cu", "Cu", "Cu", "Cu", "Cu", "Cu", "Cu", "Cu", "Cu", "Cu", "Cu", "Cu", "Cu", "Cu", "Cu", "Cu", "Cu", "Cu", "Cu", "Cu", "Cu", "Cu", "Cu", "Cu", "Cu", "Cu", "Cu", "Cu", "Cu", "Cu", "Cu", "Cu", "Cu", "Cu", "Cu", "Cu", "Cu", "Cu", "Cu", "Cu", "Cu", "Cu", "Cu", "Cu", "Cu", "Cu", "Cu", "Cu", "Cu", "Cu", "Cu", "Cu"], "positions_angstrom": [[6.367, 6.49, 5.5], [4.423, 13.152, 5.5], [4.056, 5.944, 5.728], [8.77, 12.606, 5.728], [4.206, 0.935, 6.179], [2.261, 7.597, 6.179], [5.86, 2.681, 6.113], [3.916, 9.343, 6.113], [1.598, 2.088, 5.836], [6.312, 8.749, 5.836], [3.238, 3.707, 6.345], [7.952, 10.369, 6.345], [1.461, 5.281, 6.524], [6.174, 11.943, 6.524], [5.624, 4.694, 7.447], [3.679, 11.356, 7.447], [6.607, 0.835, 7.76], [4.662, 7.497, 7.76], [4.127, 0.504, 8.471], [2.183, 7.166, 8.471], [2.303, 2.1, 8.751], [7.017, 8.762, 8.751], [3.786, 3.994, 8.802], [8.5, 10.656, 8.802], [6.461, 2.941, 8.902], [4.517, 9.603, 8.902], [1.311, 4.856, 9.015], [6.024, 11.518, 9.015], [6.176, 6.468, 9.291], [4.232, 13.13, 9.291], [3.64, 6.087, 10.049], [8.354, 12.748, 10.049], [4.65, 2.176, 10.405], [2.714, 8.815, 10.408], [2.19, 1.788, 11.173], [6.895, 8.43, 11.157], [7.045, 3.393, 11.37], [5.099, 10.056, 11.361], [1.871, 5.338, 11.565], [6.576, 12.018, 11.534], [4.511, 4.265, 11.649], [2.598, 10.942, 11.569], [6.025, 6.115, 11.667], [4.098, 12.797, 11.653], [6.144, 1.078, 11.952], [4.193, 7.724, 11.973], [3.619, 0.736, 12.79], [1.614, 7.382, 12.843], [2.694, 3.62, 13.055], [7.456, 10.286, 12.952], [6.888, 3.016, 13.802], [4.903, 9.702, 13.764], [5.149, 4.611, 14.145], [3.203, 11.312, 14.114], [4.928, 12.802, 14.648], [6.66, 6.373, 14.573], [2.52, 5.527, 14.572], [7.333, 12.151, 14.506], [6.069, 0.691, 14.279], [4.089, 7.354, 14.341], [4.333, 2.358, 14.787], [2.374, 9.058, 14.623], [1.952, 1.79, 14.884], [6.636, 8.685, 14.923], [6.319, 12.72, 16.682], [8.421, 14.452, 16.813], [8.118, 16.928, 16.706], [7.839, 19.372, 16.635], [10.677, 13.544, 16.81], [10.416, 16.067, 16.94], [10.181, 18.5, 16.509], [9.839, 20.882, 17.033], [6.665, 10.278, 16.868], [12.829, 15.259, 16.951], [12.44, 17.708, 16.691], [12.196, 20.219, 16.718], [11.739, 22.694, 16.87], [8.648, 11.938, 16.611], [14.154, 21.889, 16.745], [10.943, 11.049, 16.671], [5.761, 11.432, 18.812], [7.776, 13.08, 18.775], [7.536, 15.61, 18.873], [7.158, 18.089, 18.78], [10.09, 12.23, 18.789], [9.81, 14.722, 18.876], [9.498, 17.26, 18.806], [9.139, 19.668, 18.881], [8.882, 22.236, 18.858], [12.125, 13.903, 18.847], [11.849, 16.444, 18.874], [11.48, 18.924, 18.753], [11.236, 21.4, 18.902], [8.123, 10.61, 18.84], [13.536, 20.572, 18.794], [13.23, 23.075, 18.808], [5.205, 10.097, 20.872], [7.216, 11.762, 20.872], [6.903, 14.261, 20.872], [6.59, 16.759, 20.872], [9.54, 10.93, 20.872], [9.227, 13.428, 20.872], [8.914, 15.926, 20.872], [8.6, 18.424, 20.872], [8.287, 20.923, 20.872], [11.55, 12.595, 20.872], [11.237, 15.094, 20.872], [10.924, 17.592, 20.872], [10.611, 20.09, 20.872], [10.298, 22.588, 20.872], [12.935, 19.257, 20.872], [12.622, 21.755, 20.872], [6.337, 12.873, 22.927], [8.348, 14.538, 22.927], [8.035, 17.036, 22.927], [7.722, 19.535, 22.927], [10.672, 13.706, 22.927], [10.358, 16.204, 22.927], [10.045, 18.702, 22.927], [9.732, 21.2, 22.927], [6.65, 10.375, 22.927], [12.682, 15.371, 22.927], [12.369, 17.869, 22.927], [12.056, 20.368, 22.927], [11.743, 22.866, 22.927], [8.661, 12.04, 22.927], [14.067, 22.033, 22.927], [10.985, 11.207, 22.927]]}, "run_times": ["search of a film's placings with PET-MAD (128 atoms): 112 s on 16 vCPUs (AMD EPYC).", "r²SCAN+rVV10 relaxation of a slab, 5 runs (64 to 128 atoms): 42 to 680 s each on 16 vCPUs (AMD EPYC, Intel Xeon)."]}